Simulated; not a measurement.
{"formula": "Ca2GaVO6", "space_group": "P2_1/c", "property": "lattice thermal conductivity", "of": {"temperature_K": 300}, "method": {"name": "the phonons' Boltzmann equation with three-phonon, four-phonon and isotope scattering, and wave-like tunnelling between branches, on forces from r²SCAN", "program": "The DFT code, phono3py 4.13 and FourPhonon 1.3, with our own scripts for the force constants", "known_error": "In our test of r²SCAN near 300 K on 7 crystals with such strongly damped phonons, it was typically a factor of 1.4 from the measured value, and mostly too low."}, "notes": ["The crystal is taken as perfectly ordered, and any mixing of its elements on one kind of site, as in a solid solution, would usually lower the conductivity, and greatly if their masses differ widely.", "The conductivity is a mean over directions, for the perfect lattice as it is at 0 K, whether or not that survives to this temperature.", "The force constants were fitted to the forces in 70 randomly displaced supercells, with Born charges found by perturbation theory with r²SCAN.", "The strongest bonds set the cubic forces' share, which says little of a loosely held atom.", "The carriers' medians are weighted by the heat that each mode carries, and that of the free path needn't be the product of the other two. These medians follow whichever modes still carry the heat, so more scattering can raise them.", "Branches are counted from the lowest at each wavevector.", "The phonons' mesh has 405 wavevectors, and a listed mode's share of the heat is that of all its equivalent wavevectors together. The modes nearest Γ also stand for the longer waves that the mesh misses, so their shares, and those of the lowest frequencies, depend on the mesh.", "Tunnelling between branches is in the conductivity, and is left out of the shares of the heat and of the medians.", "Wavevectors q are in the reciprocal axes of the conventional cell.", "The remaining notes are on the crystal's structure and ground state.", "In our tests on thirteen oxides of pentavalent V, the gap in r²SCAN was from 13% narrower than the measured one to 30% wider, and more often wider."], "caution": "Some of these results are doubtful; see the notes after them.", "values": {"conductivity_W_per_m_K": 4.1, "conductivity_by_axis_W_per_m_K": {"a": 4.1, "b": 4.0, "c": 4.3}, "isotopically_pure_conductivity_W_per_m_K": 4.1, "conductivity_in_100_nm_grains_W_per_m_K": 3.5, "conductivity_by_axis_within_one_100_nm_grain_W_per_m_K": {"a": 3.5, "b": 3.4, "c": 3.6}, "frequency_below_which_heat_is_carried_in_100_nm_grains_cm-1": {"50%": 105, "90%": 279}, "percent_of_heat_by_the_lowest_three_branches_in_100_nm_grains": 52, "lattice_thermal_diffusivity_mm2_per_s": 1.4, "isochoric_heat_capacity_MJ_per_m3_K": 3.03, "heat_carriers": {"median_free_path_nm": 12, "median_speed_km_per_s": 3.7, "median_lifetime_ps": 3.1, "percent_of_heat_capacity_that_carries_half_the_heat": 0.74}, "frequency_below_which_heat_is_carried_cm-1": {"50%": 90, "90%": 255}, "percent_of_heat_by_frequency_cm-1": {"0 to 50": 20, "50 to 100": 38, "100 to 150": 12, "150 to 200": 12, "200 to 250": 7, "250 to 300": 4, "300 to 350": 2, "over 350": 5}, "percent_of_heat_by_branch": {"1": 18, "2": 22, "3": 22, "4": 2, "5": 3, "6": 2, "7 to 60": 33}, "modes_that_carry_the_most_heat": [{"branch": 3, "at": "q = (1/9, 0, −1/5)", "equivalent_wavevectors": 2, "frequency_cm-1": 68, "speed_km_per_s": 8.2, "lifetime_ps": 10, "percent_of_heat": 4.0}, {"branch": 3, "at": "q = (1/9, 0, 0)", "equivalent_wavevectors": 2, "frequency_cm-1": 72, "speed_km_per_s": 8.1, "lifetime_ps": 9.8, "percent_of_heat": 3.9}, {"branch": 3, "at": "q = (0, 1/9, 1/5)", "equivalent_wavevectors": 4, "frequency_cm-1": 95, "speed_km_per_s": 8.1, "lifetime_ps": 5.2, "percent_of_heat": 3.3}, {"branch": 2, "at": "q = (0, 1/9, 0)", "equivalent_wavevectors": 2, "frequency_cm-1": 36, "speed_km_per_s": 5.1, "lifetime_ps": 25, "percent_of_heat": 3.3}, {"branch": 3, "at": "q = (0, 1/9, 0)", "equivalent_wavevectors": 2, "frequency_cm-1": 55, "speed_km_per_s": 7.7, "lifetime_ps": 8.9, "percent_of_heat": 2.6}, {"branch": 3, "at": "q = (1/9, 1/9, −1/5)", "equivalent_wavevectors": 4, "frequency_cm-1": 86, "speed_km_per_s": 7.7, "lifetime_ps": 3.9, "percent_of_heat": 2.2}, {"branch": 3, "at": "q = (1/9, 1/9, 0)", "equivalent_wavevectors": 4, "frequency_cm-1": 90, "speed_km_per_s": 7.7, "lifetime_ps": 3.7, "percent_of_heat": 2.1}, {"branch": 2, "at": "q = (0, 0, 1/5)", "equivalent_wavevectors": 2, "frequency_cm-1": 46, "speed_km_per_s": 4.7, "lifetime_ps": 16, "percent_of_heat": 2.1}], "heat_capacity_weighted_anharmonic_linewidth_percent_of_frequency": 4.0, "cubic_forces_at_classical_thermal_displacements_percent_of_harmonic": 15, "four_phonon_percent_of_heat_carrying_phonons_scattering": 9, "tunnelling_percent_of_conductivity": 26}, "structure": {"cell": {"a": 5.296, "b": 5.364, "c": 9.187, "beta": 125.14}, "sites": [["Ca", "4e", 0.2575, 0.0406, 0.7494], ["Ga", "2a", 0, 0, 0], ["V", "2d", 0.5, 0, 0.5], ["O", "4e", 0.1854, 0.0148, 0.2564], ["O", "4e", 0.2547, 0.7058, 0.0365], ["O", "4e", 0.3333, 0.2181, 0.0378]], "relaxed_in": "r²SCAN", "starting_structure": "a calculated one from the Alexandria database"}, "ground_state": {"method": "r²SCAN", "program": "dft", "energy_above_hull_meV_per_atom": 65, "magnetic_order": "none"}, "notes_on_the_results": {"notes": ["The conductivity would be 8% higher without four-phonon scattering, and unchanged in the relaxation-time approximation.", "Our own correction for the longest sound waves, which phono3py's mesh samples poorly, gives 12% of the conductivity.", "The grains' walls are taken to scatter every phonon. The conductivity in grains includes 1.1 W/(m K) of tunnelling, which was calculated again with the walls' scattering added to the modes' widths. The values by axis within one grain include tunnelling.", "Tunnelling isn't calculated again for the mean values without four-phonon scattering and with one isotope of each element, but is held at 1.1 W/(m K).", "By the fitted force constants, the lowest optical mode at Γ is 115 cm⁻¹, moving the atoms mostly along b, with 46% of its kinetic energy on Ca and 40% on V; and the lowest mode of the waves that double the cell, at q = (0, 0, 1/2), is 89 cm⁻¹, moving the atoms mostly along a, with 32% of its kinetic energy on Ga, 26% on Ca, 23% on V and 19% on O. A mode can be low because its atoms are heavy, so these shares needn't show which atom is held most loosely.", "At 300 K its phonons are strongly damped. Heat then also shifts their frequencies, which is left out, and can change the value by a third or more.", "A separate calculation of its harmonic spectrum, by frozen waves, found no imaginary mode at its own wavevectors."]}, "run_times": {"this_property": ["Drawing of randomly displaced supercells: 3 s on 4 vCPUs (AMD EPYC).", "r²SCAN single point, 70 runs: from 6 s (80 atoms, 4 k-points) to 54 s (100 atoms, 2×2×2 k-mesh) on 16 vCPUs, summing to 19 min.", "r²SCAN single point, 4 runs (60 atoms, 6 k-points): 36 to 37 s each on 4 vCPUs (Intel Xeon), summing to 2.4 min.", "r²SCAN DFPT permittivity and Born charges with their ground state (20 atoms, 72 k-points, further k-points of its own for the field's response): 40 s on 16 vCPUs (Intel Xeon).", "phono3py and FourPhonon, phonon Boltzmann transport with three-phonon scattering and randomly sampled four-phonon processes, after a fit of force constants to given forces (20 atoms, 405 three-phonon q-points): 6.5 min on 16 vCPUs (AMD EPYC).", "Together these used 7.2 vCPU-hours."]}}